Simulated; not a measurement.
{"subject": "Diffusion of Si along the Σ9 (114)[1-10] symmetric tilt boundary of Al (fcc)", "series": ["Solutes and the host's own atoms diffusing along the Σ9 (114)[1-10] symmetric tilt boundary of Al (fcc), in which the moving element changes", "Diffusion of Si along grain boundaries of Al (fcc), in which the boundary changes", "Diffusion of Si along the Σ9 (114)[1-10] symmetric tilt boundary of metals, in which the host changes"], "method": "Plane-wave PAW r²SCAN, at a cutoff of 300 eV, with no spin–orbit coupling, zero-point energy, tunnelling or entropy. The periodic cell has 240 sites and one defect, 11.3 Å from its images. Its size is fixed, as are the atoms at its second boundary, 14.5 Å away. The perfect crystal's cell has 108 sites, and meshes that are about as dense. A learned potential proposed the defect's forms and the hops between them, some of several atoms at once, within about 4.5 Å of the boundary. An optimiser of ours then relaxed on r²SCAN's forces the forms that might be lowest, and the forms and saddles of the lowest routes, aiming at 0.03 eV/Å, on 3 k-points and with a Gaussian smearing of 0.25 eV. Those runs had no spin. It passed by those of the host's hops that the potential, corrected by the case's DFT results, put about 0.3 eV or more under their route's top. For some lesser hop it found only a path that stays under the route's top, and no saddle. Hops in which atoms pass from site to site in a ring round the cell were left out. Each relaxed hop was traced from end to end, in steps that move no atom by more than about 1 Å, so a short one may have no points but its ends and its top. No frequencies were calculated. Each energy is a single point on 15 k-points, with a search for lower electronic states, extrapolated from a smearing of 0.15 eV. There the program solves a few k-points and interpolates to the rest, and the search's trials take a coarser mesh. The other methods are such single points on r²SCAN's deciding structures, on 15 k-points, scaled to their own volume of Al: PBEsol (300 eV, lengths × 1.0048) and RPBE (300 eV, lengths × 1.0177). Lengths, charges and moments are r²SCAN's. A route is a chain of hops that carries Si on without end, at least partly along the named direction, and its migration barrier is its highest point over that defect's lowest form. A guest and its vacancy or extra atom travel together, within about half the cell's width, so routes on which they part are left out. Each activation energy counts from the lowest state in its own cell, so where the boundary binds the mover it can have a higher one than the crystal and still carry more. An activation energy adds the cost of forming that defect from the lowest state of Si in the same cell, with the host's atoms taken from or given to the perfect crystal.", "known_errors": "In random cases without a gap, a second search, twice as hard and on another potential, changed the easiest direction's value by 0.03 eV on average (2% of the mean value), and by over 0.1 eV in 4 of 32, and the other direction's by 0.02 eV on average (1% of the mean value), and by over 0.1 eV in 3 of 32. In tests, mostly of metals' grain boundaries, a new search in a cell of about twice the area changed the easiest direction's value by 0.15 eV on average (8% of the mean value), and by over 0.1 eV in 7 of 12, and the other direction's by 0.13 eV on average (6% of the mean value), and by over 0.1 eV in 3 of 11. One ordered boundary or interface at 0 K isn't a real one, which is more disordered and has many routes.", "lab_check": "This sort missed its lab check, of activation energies in metals. Differences between guests in one metal were off by 0.41 eV, or 148% of their measured size. Differences between metals' self-diffusion were off by 0.50 eV, or 54% of their measured size. Most guests' measurements are of the triple product, which includes segregation, and were compared with the route's top over the guest in the perfect crystal. The median of three of our higher-energy boundaries stood for a polycrystal. Each was taken in its easiest direction, though a real polycrystal needs the harder ones too.", "clean_boundary": {"method": "r²SCAN", "crystal": "fcc", "sigma": 9, "disorientation_deg": 38.94, "energy_J_m2": 0.528, "excess_volume_A": 0.39, "work_of_separation_J_m2": 1.76, "roomiest_hole_radius_A": 2.2, "roomiest_hole_radius_in_the_bulk_A": 2.0, "repeat_in_coincidence_cells": 1, "found_by": "A search of 1,203 trials on interatomic potentials, ranked by the learned PET-MAD, varied the grains' slide, the boundary's number of atoms and its repeat, at the crystal's composition. r²SCAN relaxed the lowest candidates, and this is the lowest of those that ended soundly, or the simplest that ties with it."}, "doubts": ["Some of these results are doubtful; see the notes after them."], "in_the_perfect_crystal": [{"defect": "Si on a site", "searched": {"PET-MAD": {"starts": 5, "forms": 1}, "r²SCAN": {"forms": 1}}, "forms": [{"form": "A", "Si": {"neighbours_A": {"Al": [2.8, 2.8, 2.81, 2.81, 2.81, 2.81, 2.81, 2.81, 2.81, 2.81, 2.81, 2.81]}, "next_atom_beyond_those_A": 3.98, "Voronoi_volume_A3": 15.7, "from_the_nearest_Al_site_A": 0.01}, "over_the_lowest_form_eV": {"r²SCAN": 0.0}}], "lowest_form_over_the_lowest_state_of_Si_here_eV": {"r²SCAN": 0.0, "PBEsol": 0.0, "RPBE": 0.0}}, {"defect": "Si in place of Al, with one Al vacancy", "searched": {"PET-MAD": {"starts": 20, "forms": 6, "paths": 12}, "r²SCAN": {"forms": 5, "paths": 2, "further_tops_looked_at": 1}}, "forms": [{"form": "A", "Si": {"neighbours_A": {"Al": [2.75, 2.75, 2.75, 2.76, 2.81, 2.82, 2.83, 2.83, 2.83, 2.83, 2.83]}, "next_atom_beyond_those_A": 3.94, "Voronoi_volume_A3": 16.6, "from_the_nearest_Al_site_A": 0.04}, "emptiest_Al_site_before_it_was_emptied": {"neighbours_A": {"Al": [2.82, 2.82, 2.82, 2.82, 2.82, 2.82, 2.82, 2.82, 2.82, 2.82, 2.82, 2.82]}, "next_atom_beyond_those_A": 3.99, "Voronoi_volume_A3": 15.9}, "nearest_atom_to_that_site_now_A": 2.75, "Si_to_that_A": 2.79, "over_the_lowest_form_eV": {"r²SCAN": 0.0}}, {"form": "B", "Si": {"neighbours_A": {"Al": [2.79, 2.8, 2.81, 2.81, 2.81, 2.81, 2.81, 2.81, 2.81, 2.82, 2.83, 2.83]}, "next_atom_beyond_those_A": 3.98, "Voronoi_volume_A3": 15.7, "from_the_nearest_Al_site_A": 0.01}, "emptiest_Al_site_before_it_was_emptied": {"neighbours_A": {"Al": [2.82, 2.82, 2.82, 2.82, 2.82, 2.82, 2.82, 2.82, 2.82, 2.82, 2.82, 2.82]}, "next_atom_beyond_those_A": 3.99, "Voronoi_volume_A3": 15.9}, "nearest_atom_to_that_site_now_A": 2.78, "Si_to_that_A": 4.9, "over_the_lowest_form_eV": {"r²SCAN": 0.08}}, {"form": "C", "Si": {"neighbours_A": {"Al": [2.8, 2.8, 2.8, 2.8, 2.8, 2.81, 2.81, 2.81, 2.81, 2.82, 2.82, 2.82]}, "next_atom_beyond_those_A": 3.97, "Voronoi_volume_A3": 15.7, "from_the_nearest_Al_site_A": 0.01}, "emptiest_Al_site_before_it_was_emptied": {"neighbours_A": {"Al": [2.82, 2.82, 2.82, 2.82, 2.82, 2.82, 2.82, 2.82, 2.82, 2.82, 2.82, 2.82]}, "next_atom_beyond_those_A": 3.99, "Voronoi_volume_A3": 15.9}, "nearest_atom_to_that_site_now_A": 2.78, "Si_to_that_A": 4.01, "over_the_lowest_form_eV": {"r²SCAN": 0.09}}], "lowest_form_over_the_lowest_state_of_Si_here_eV": {"r²SCAN": 0.66, "PBEsol": 0.71, "RPBE": 0.59}, "main_hops": [{"hop": 1, "between_forms": ["A", "A"], "atoms_that_move_A": [["Si", 2.75]], "Si_at_the_top": {"neighbours_A": {"Al": [2.52, 2.52, 2.53, 2.53, 3.04, 3.05, 3.06, 3.07]}, "next_atom_beyond_those_A": 3.71, "Voronoi_volume_A3": 19.4}, "top_over_its_two_ends_eV": {"r²SCAN": [0.63, 0.63]}, "top_over_the_lowest_form_eV": {"r²SCAN": 0.63}}, {"hop": 2, "between_forms": ["A", "A"], "atoms_that_move_A": [["Al", 2.69]], "Al_at_the_top": {"neighbours_A": {"Si": [2.52], "Al": [2.58, 2.59, 2.63, 3.01, 3.02, 3.12, 3.12]}, "next_atom_beyond_those_A": 3.61, "Voronoi_volume_A3": 19.9}, "top_over_its_two_ends_eV": {"r²SCAN": [0.69, 0.69]}, "top_over_the_lowest_form_eV": {"r²SCAN": 0.69}}], "lowest_route_in_any_direction": {"hops_in_a_repeat": 4, "repeat_A": 2.83, "highest_hop": 2, "migration_barrier_eV": {"r²SCAN": 0.69, "PBEsol": 0.57, "RPBE": 0.52}}}, {"defect": "Si as an interstitial, or on a site beside an interstitial Al atom", "not_calculated": "The learned potential put this defect's forms, and any routes that it found, over 1 eV above another's."}], "at_the_boundary": [{"defect": "Si on a site", "searched": {"PET-MAD": {"starts": 27, "forms": 12}, "r²SCAN": {"forms": 6}}, "forms": [{"form": "A", "Si": {"height_A": 2.24, "neighbours_A": {"Al": [2.64, 2.65, 2.65, 2.73, 2.75, 2.78, 2.79, 2.81, 2.82, 2.83, 3.21]}, "next_atom_beyond_those_A": 3.91, "Voronoi_volume_A3": 15.9, "from_the_nearest_Al_site_A": 0.07, "Bader_charge_e": -1.93}, "over_the_lowest_form_eV": {"r²SCAN": 0.0}}, {"form": "B", "Si": {"height_A": 1.36, "neighbours_A": {"Al": [2.57, 2.7, 2.71, 2.73, 2.73, 2.8, 2.8, 2.85, 2.91, 2.91, 2.99]}, "next_atom_beyond_those_A": 3.76, "Voronoi_volume_A3": 15.9, "from_the_nearest_Al_site_A": 0.05, "Bader_charge_e": -1.87}, "over_the_lowest_form_eV": {"r²SCAN": 0.01}}, {"form": "C", "Si": {"height_A": 2.87, "neighbours_A": {"Al": [2.64, 2.72, 2.73, 2.73, 2.77, 2.79, 2.87, 2.89, 2.93, 2.97, 2.97]}, "next_atom_beyond_those_A": 3.93, "Voronoi_volume_A3": 16.5, "from_the_nearest_Al_site_A": 0.07, "Bader_charge_e": -1.69}, "over_the_lowest_form_eV": {"r²SCAN": 0.06}}], "lowest_form_over_the_lowest_state_of_Si_here_eV": {"r²SCAN": 0.0, "PBEsol": 0.0, "RPBE": 0.0}}, {"defect": "Si in place of Al, with one Al vacancy", "searched": {"PET-MAD": {"starts": 234, "forms": 233, "paths": 630}, "r²SCAN": {"forms": 25, "paths": 14, "further_tops_looked_at": 20}}, "forms": [{"form": "A", "Si": {"height_A": 2.26, "neighbours_A": {"Al": [2.64, 2.64, 2.65, 2.71, 2.71, 2.72, 2.73, 2.81, 2.82, 3.27]}, "next_atom_beyond_those_A": 3.86, "Voronoi_volume_A3": 16.6, "from_the_nearest_Al_site_A": 0.1}, "emptiest_Al_site_before_it_was_emptied": {"height_A": 1.31, "neighbours_A": {"Al": [2.62, 2.75, 2.75, 2.77, 2.77, 2.82, 2.82, 2.87, 2.88, 2.88, 2.93]}, "next_atom_beyond_those_A": 3.81, "Voronoi_volume_A3": 16.3}, "nearest_atom_to_that_site_now_A": 2.36, "Si_to_that_A": 2.81, "over_the_lowest_form_eV": {"r²SCAN": 0.0}}, {"form": "B", "Si": {"height_A": 1.37, "neighbours_A": {"Al": [2.55, 2.63, 2.66, 2.69, 2.71, 2.77, 2.87, 2.88, 2.92, 2.99]}, "next_atom_beyond_those_A": 3.72, "Voronoi_volume_A3": 16.7, "from_the_nearest_Al_site_A": 0.08}, "emptiest_Al_site_before_it_was_emptied": {"height_A": 1.31, "neighbours_A": {"Al": [2.62, 2.75, 2.75, 2.77, 2.77, 2.82, 2.82, 2.87, 2.88, 2.88, 2.93]}, "next_atom_beyond_those_A": 3.81, "Voronoi_volume_A3": 16.3}, "nearest_atom_to_that_site_now_A": 2.39, "Si_to_that_A": 2.87, "over_the_lowest_form_eV": {"r²SCAN": 0.04}}, {"form": "C", "Si": {"height_A": 2.31, "neighbours_A": {"Al": [2.59, 2.65, 2.66, 2.66, 2.68, 2.73, 2.73, 2.77, 2.82]}, "next_atom_beyond_those_A": 3.3, "Voronoi_volume_A3": 16.3, "from_the_nearest_Al_site_A": 0.15}, "emptiest_Al_site_before_it_was_emptied": {"height_A": 2.21, "neighbours_A": {"Al": [2.69, 2.69, 2.7, 2.76, 2.76, 2.82, 2.82, 2.84, 2.84, 2.87, 3.06]}, "next_atom_beyond_those_A": 3.91, "Voronoi_volume_A3": 16.3}, "nearest_atom_to_that_site_now_A": 2.45, "Si_to_that_A": 2.9, "over_the_lowest_form_eV": {"r²SCAN": 0.08}}, {"form": "D", "Si": {"height_A": 2.22, "neighbours_A": {"Al": [2.58, 2.66, 2.66, 2.73, 2.73, 2.78, 2.81, 2.81, 2.85, 3.17]}, "next_atom_beyond_those_A": 3.91, "Voronoi_volume_A3": 17.0, "from_the_nearest_Al_site_A": 0.06}, "emptiest_Al_site_before_it_was_emptied": {"height_A": 0.0, "neighbours_A": {"Al": [2.69, 2.69, 2.69, 2.69, 2.82, 2.82, 2.88, 2.88, 2.88, 2.88, 3.05, 3.05]}, "next_atom_beyond_those_A": 3.87, "Voronoi_volume_A3": 16.0}, "nearest_atom_to_that_site_now_A": 2.5, "Si_to_that_A": 2.66, "over_the_lowest_form_eV": {"r²SCAN": 0.08}}, {"form": "E", "Si": {"height_A": 0.07, "neighbours_A": {"Al": [2.56, 2.6, 2.62, 2.63, 2.64, 2.67]}, "next_atom_beyond_those_A": 3.03, "Voronoi_volume_A3": 18.1, "from_the_nearest_Al_site_A": 0.69}, "emptiest_Al_site_before_it_was_emptied": {"height_A": 2.21, "neighbours_A": {"Al": [2.69, 2.69, 2.7, 2.76, 2.76, 2.82, 2.82, 2.84, 2.84, 2.87, 3.06]}, "next_atom_beyond_those_A": 3.91, "Voronoi_volume_A3": 16.3}, "nearest_atom_to_that_site_now_A": 2.49, "Si_to_that_A": 2.5, "over_the_lowest_form_eV": {"r²SCAN": 0.2}}, {"form": "F", "Si": {"height_A": 2.24, "neighbours_A": {"Al": [2.65, 2.65, 2.66, 2.74, 2.75, 2.77, 2.78, 2.8, 2.81, 2.85]}, "next_atom_beyond_those_A": 3.9, "Voronoi_volume_A3": 17.0, "from_the_nearest_Al_site_A": 0.08, "Bader_charge_e": -1.92}, "emptiest_Al_site_before_it_was_emptied": {"height_A": 0.0, "neighbours_A": {"Al": [2.82, 2.82, 2.95, 2.95, 3.05, 3.05, 3.06, 3.06, 3.08, 3.08, 3.08, 3.08]}, "next_atom_beyond_those_A": 4.08, "Voronoi_volume_A3": 19.5}, "nearest_atom_to_that_site_now_A": 2.8, "Si_to_that_A": 3.13, "over_the_lowest_form_eV": {"r²SCAN": 0.25}}, {"form": "G", "Si": {"height_A": 2.43, "neighbours_A": {"Al": [2.65, 2.69, 2.74, 2.74, 2.83, 2.83, 2.83, 2.84, 2.86, 2.89, 3.08]}, "next_atom_beyond_those_A": 3.97, "Voronoi_volume_A3": 16.6, "from_the_nearest_Al_site_A": 0.05, "Bader_charge_e": -1.7}, "emptiest_Al_site_before_it_was_emptied": {"height_A": 2.45, "neighbours_A": {"Al": [2.77, 2.77, 2.78, 2.78, 2.82, 2.82, 2.88, 2.88, 2.88, 2.88, 2.89, 2.98]}, "next_atom_beyond_those_A": 4.0, "Voronoi_volume_A3": 16.3}, "nearest_atom_to_that_site_now_A": 2.59, "Si_to_that_A": 2.83, "over_the_lowest_form_eV": {"r²SCAN": 0.41}}, {"form": "H", "Si": {"height_A": 3.87, "neighbours_A": {"Al": [2.7, 2.71, 2.77, 2.78, 2.8, 2.81, 2.84, 2.85, 2.85, 2.88, 3.01]}, "next_atom_beyond_those_A": 3.94, "Voronoi_volume_A3": 16.9, "from_the_nearest_Al_site_A": 0.08, "Bader_charge_e": -1.59}, "emptiest_Al_site_before_it_was_emptied": {"height_A": 2.45, "neighbours_A": {"Al": [2.77, 2.77, 2.78, 2.78, 2.82, 2.82, 2.88, 2.88, 2.88, 2.88, 2.89, 2.98]}, "next_atom_beyond_those_A": 4.0, "Voronoi_volume_A3": 16.3}, "nearest_atom_to_that_site_now_A": 2.63, "Si_to_that_A": 2.73, "over_the_lowest_form_eV": {"r²SCAN": 0.44}}, {"form": "I", "Si": {"height_A": 2.45, "neighbours_A": {"Al": [2.69, 2.73, 2.74, 2.74, 2.78, 2.83, 2.85, 2.85, 2.88, 2.9, 3.06]}, "next_atom_beyond_those_A": 3.96, "Voronoi_volume_A3": 17.0, "from_the_nearest_Al_site_A": 0.05, "Bader_charge_e": -1.61}, "emptiest_Al_site_before_it_was_emptied": {"height_A": 3.85, "neighbours_A": {"Al": [2.78, 2.78, 2.78, 2.82, 2.82, 2.83, 2.83, 2.85, 2.86, 2.86, 2.94, 2.94]}, "next_atom_beyond_those_A": 3.97, "Voronoi_volume_A3": 16.2}, "nearest_atom_to_that_site_now_A": 2.67, "Si_to_that_A": 2.74, "over_the_lowest_form_eV": {"r²SCAN": 0.46}}], "main_hops": [{"hop": 1, "between_forms": ["E", "D"], "atoms_that_move_A": [["Si", 2.49]], "Si_at_the_top": {"height_A": 0.77, "neighbours_A": {"Al": [2.47, 2.52, 2.53, 2.69, 2.76, 2.88]}, "next_atom_beyond_those_A": 3.44, "Voronoi_volume_A3": 19.5}, "top_over_its_two_ends_eV": {"r²SCAN": [0.18, 0.3]}, "top_over_the_lowest_form_eV": {"r²SCAN": 0.38}}, {"hop": 2, "between_forms": ["E", "E"], "atoms_that_move_A": [["Al", 2.69]], "Al_at_the_top": {"height_A": 1.78, "neighbours_A": {"Si": [2.46], "Al": [2.68, 2.68, 2.82, 2.83, 2.96, 3.01, 3.03]}, "next_atom_beyond_those_A": 3.46, "Voronoi_volume_A3": 19.6}, "top_over_its_two_ends_eV": {"r²SCAN": [0.25, 0.25]}, "top_over_the_lowest_form_eV": {"r²SCAN": 0.45}}, {"hop": 3, "between_forms": ["D", "F"], "atoms_that_move_A": [["Al", 3.11]], "Al_at_the_top": {"height_A": 0.07, "neighbours_A": {"Si": [2.57], "Al": [2.62, 2.66, 2.75, 2.82, 2.82]}, "next_atom_beyond_those_A": 3.24, "Voronoi_volume_A3": 21.7}, "top_over_its_two_ends_eV": {"r²SCAN": [0.41, 0.24]}, "top_over_the_lowest_form_eV": {"r²SCAN": 0.49}}, {"hop": 4, "between_forms": ["one that isn't listed", "one that isn't listed"], "atoms_that_move_A": [["Si", 2.62]], "Si_at_the_top": {"height_A": 3.3, "neighbours_A": {"Al": [2.53, 2.56, 2.59, 2.64, 2.83, 2.89]}, "next_atom_beyond_those_A": 3.23, "Voronoi_volume_A3": 19.8, "Bader_charge_e": -1.7}, "top_over_the_lowest_form_eV": {"r²SCAN": 0.91}}, {"hop": 5, "between_forms": ["one that isn't listed", "one that isn't listed"], "atoms_that_move_A": [["Al", 2.84]], "Al_at_the_top": {"height_A": 2.6, "neighbours_A": {"Si": [2.5], "Al": [2.6, 2.64, 2.64, 2.95, 2.97, 3.1, 3.14]}, "next_atom_beyond_those_A": 3.65, "Voronoi_volume_A3": 20.2, "Bader_charge_e": 0.13}, "top_over_the_lowest_form_eV": {"r²SCAN": 0.93}}, {"hop": 6, "between_forms": ["H", "I"], "atoms_that_move_A": [["Si", 2.69]], "Si_at_the_top": {"height_A": 2.7, "neighbours_A": {"Al": [2.47, 2.54, 2.58, 2.72, 2.76, 2.81]}, "next_atom_beyond_those_A": 3.35, "Voronoi_volume_A3": 19.7, "Bader_charge_e": -1.85}, "top_over_its_two_ends_eV": {"r²SCAN": [0.5, 0.48]}, "top_over_the_lowest_form_eV": {"r²SCAN": 0.94}}, {"hop": 7, "between_forms": ["G", "I"], "atoms_that_move_A": [["Al", 2.58]], "Al_at_the_top": {"height_A": 2.98, "neighbours_A": {"Si": [2.51], "Al": [2.64, 2.69, 2.7]}, "next_atom_beyond_those_A": 2.98, "Voronoi_volume_A3": 20.4, "Bader_charge_e": 0.32}, "top_over_its_two_ends_eV": {"r²SCAN": [0.59, 0.53]}, "top_over_the_lowest_form_eV": {"r²SCAN": 1.0}}], "lowest_route_along_[1-10]": {"hops_in_a_repeat": 5, "repeat_A": {"[1-10]": 2.82, "[22-1]": 0.0}, "highest_hop": 3, "migration_barrier_eV": {"r²SCAN": 0.49, "PBEsol": 0.49, "RPBE": 0.43}}, "lowest_route_along_[22-1]": {"hops_in_a_repeat": 19, "repeat_A": {"[1-10]": 2.82, "[22-1]": 11.98}, "highest_hop": 7, "migration_barrier_eV": {"r²SCAN": 1.0, "PBEsol": 0.8, "RPBE": 0.71}}}, {"defect": "Si as an interstitial, or on a site beside an interstitial Al atom", "searched": {"PET-MAD": {"starts": 174, "forms": 57, "paths": 700}, "r²SCAN": {"forms": 17, "paths": 15, "further_tops_looked_at": 12}}, "forms": [{"form": "A", "Si": {"height_A": 1.14, "neighbours_A": {"Al": [2.48, 2.48, 2.55, 2.55, 2.62, 2.63, 2.7, 2.78]}, "next_atom_beyond_those_A": 3.61, "Voronoi_volume_A3": 14.8, "from_the_nearest_Al_site_A": 1.84}, "over_the_lowest_form_eV": {"r²SCAN": 0.0}}, {"form": "B", "Si": {"height_A": 0.24, "neighbours_A": {"Al": [2.47, 2.53, 2.55, 2.63, 2.63, 2.71, 2.79]}, "next_atom_beyond_those_A": 3.2, "Voronoi_volume_A3": 16.5, "from_the_nearest_Al_site_A": 0.91, "Bader_charge_e": -2.29}, "Al_atom_farthest_off_a_site": {"height_A": 0.75, "neighbours_A": {"Si": [2.47], "Al": [2.67, 2.68, 2.7, 2.7, 2.87, 2.88, 2.91]}, "next_atom_beyond_those_A": 3.57, "Voronoi_volume_A3": 17.9, "from_the_nearest_Al_site_A": 1.43}, "Si_to_that_A": 2.47, "host_atoms_well_off_their_sites": 2, "over_the_lowest_form_eV": {"r²SCAN": 0.24}}, {"form": "C", "Si": {"height_A": 2.55, "neighbours_A": {"Al": [2.7, 2.7, 2.71, 2.79, 2.8, 2.8, 2.81, 2.81, 2.82, 2.91, 2.98, 3.0]}, "next_atom_beyond_those_A": 3.96, "Voronoi_volume_A3": 15.7, "from_the_nearest_Al_site_A": 0.13}, "Al_atom_farthest_off_a_site": {"height_A": 0.88, "neighbours_A": {"Al": [2.54, 2.6, 2.62, 2.71, 2.76, 2.81, 2.83, 2.97]}, "next_atom_beyond_those_A": 3.31, "Voronoi_volume_A3": 17.1, "from_the_nearest_Al_site_A": 1.38}, "Si_to_that_A": 6.74, "host_atoms_well_off_their_sites": 2, "over_the_lowest_form_eV": {"r²SCAN": 0.71}}, {"form": "D", "Si": {"height_A": 1.39, "neighbours_A": {"Al": [2.41, 2.54, 2.54, 2.55, 2.61, 2.76, 2.81, 2.83, 2.88]}, "next_atom_beyond_those_A": 3.42, "Voronoi_volume_A3": 15.1, "from_the_nearest_Al_site_A": 0.58}, "Al_atom_farthest_off_a_site": {"height_A": 0.26, "neighbours_A": {"Si": [2.41], "Al": [2.51, 2.52, 2.54, 2.59, 2.61, 2.62, 2.83]}, "next_atom_beyond_those_A": 3.29, "Voronoi_volume_A3": 14.2, "from_the_nearest_Al_site_A": 1.89}, "Si_to_that_A": 2.41, "host_atoms_well_off_their_sites": 1, "over_the_lowest_form_eV": {"r²SCAN": 1.43}}], "main_hops": [{"hop": 1, "between_forms": ["B", "A"], "atoms_that_move_A": [["Si", 1.95], ["Al", 1.41], ["Al", 1.15], ["Al", 1.09], ["Al", 0.93]], "Si_at_the_top": {"height_A": 0.45, "neighbours_A": {"Al": [2.47, 2.48, 2.52, 2.59, 2.74, 2.74]}, "next_atom_beyond_those_A": 3.19, "Voronoi_volume_A3": 17.1}, "top_over_its_two_ends_eV": {"r²SCAN": [0.03, 0.27]}, "top_over_the_lowest_form_eV": {"r²SCAN": 0.27}}, {"hop": 2, "between_forms": ["B", "B"], "atoms_that_move_A": [["Al", 3.67], ["Al", 1.69], ["Al", 1.69], ["Al", 1.54]], "Al_at_the_top": {"height_A": 0.04, "neighbours_A": {"Si": [2.36], "Al": [2.62, 2.63, 2.67, 2.7, 2.92, 2.94, 3.08, 3.13]}, "next_atom_beyond_those_A": 3.8, "Voronoi_volume_A3": 17.3}, "top_over_its_two_ends_eV": {"r²SCAN": [0.49, 0.49]}, "top_over_the_lowest_form_eV": {"r²SCAN": 0.72}}, {"hop": 3, "between_forms": ["C", "one that isn't listed"], "atoms_that_move_A": [["Si", 3.48], ["Al", 1.71], ["Al", 1.59]], "Si_at_the_top": {"height_A": 1.74, "neighbours_A": {"Al": [2.4, 2.46, 2.46, 2.47, 2.5]}, "next_atom_beyond_those_A": 2.99, "Voronoi_volume_A3": 17.0}, "top_over_the_lowest_form_eV": {"r²SCAN": 2.03}}, {"hop": 4, "between_forms": ["D", "C"], "atoms_that_move_A": [["Si", 2.96], ["Al", 2.59], ["Al", 2.36], ["Al", 1.86], ["Al", 1.38]], "Si_at_the_top": {"height_A": 2.49, "neighbours_A": {"Al": [2.39, 2.41, 2.42, 2.54, 2.55, 2.57, 2.68]}, "next_atom_beyond_those_A": 3.34, "Voronoi_volume_A3": 14.7}, "top_over_its_two_ends_eV": {"r²SCAN": [0.68, 1.4]}, "top_over_the_lowest_form_eV": {"r²SCAN": 2.11}}], "lowest_route_along_[1-10]": {"hops_in_a_repeat": 3, "repeat_A": {"[1-10]": 2.82, "[22-1]": 0.0}, "highest_hop": 2, "migration_barrier_eV": {"r²SCAN": 0.72, "PBEsol": 0.62, "RPBE": 0.58}}, "lowest_route_along_[22-1]": {"hops_in_a_repeat": 10, "repeat_A": {"[1-10]": 0.0, "[22-1]": 11.98}, "highest_hop": 4, "migration_barrier_eV": {"r²SCAN": 2.11, "PBEsol": 1.81, "RPBE": 1.69}}}], "result": {"in the perfect crystal": {"carried_in_r²SCAN_by": "Si in place of Al, with one Al vacancy", "activation_energy_eV": {"r²SCAN": 1.35, "PBEsol": 1.28, "RPBE": 1.11}}, "along [1-10]": {"carried_in_r²SCAN_by": "Si as an interstitial, or on a site beside an interstitial Al atom", "activation_energy_eV": {"r²SCAN": 0.81, "PBEsol": 0.71, "RPBE": 0.59}}, "along [22-1]": {"carried_in_r²SCAN_by": "Si in place of Al, with one Al vacancy", "activation_energy_eV": {"r²SCAN": 1.43, "PBEsol": 1.32, "RPBE": 1.13}}, "segregation_energy_eV_negative_if_bound": {"r²SCAN": -0.2, "PBEsol": -0.13, "RPBE": -0.13}, "easiest_top_over_the_lowest_state_in_the_perfect_crystal_eV": {"r²SCAN": 0.61, "PBEsol": 0.58, "RPBE": 0.46}, "easiest_direction_less_the_perfect_crystal_eV": {"r²SCAN": -0.54, "PBEsol": -0.57, "RPBE": -0.52}, "agreement": "The methods agree on the sign. In r²SCAN, PBEsol and RPBE the activation energy is lower along the boundary. They span 0.05 eV, or 9% of the largest.", "with_the_segregation_energy_counted": {"about": "That difference plus the segregation energy is the change in the activation energy of the flux of Si, while it's dilute and in equilibrium with the perfect crystal. A strongly bound one soon fills its sites, and then gains less.", "easiest_direction_less_the_perfect_crystal_eV": {"r²SCAN": -0.74, "PBEsol": -0.7, "RPBE": -0.65}, "agreement": "The methods agree on the sign. In r²SCAN, PBEsol and RPBE that flux has a lower activation energy along the boundary. They span 0.09 eV, or 12% of the largest."}, "log10_rates": {"about": "The common logarithm of (kT/h) exp(−E/kT), per second, with that activation energy as E. The prefactor is assumed, and entropies and correlation are left out, so it may be off by a few powers of ten.", "at_100_C": {"easiest direction": {"r²SCAN": 2.0, "PBEsol": 3.3, "RPBE": 4.9, "spread": 2.9}, "perfect crystal": {"r²SCAN": -5.3, "PBEsol": -4.4, "RPBE": -2.1, "spread": 3.2}}, "at_400_C": {"easiest direction": {"r²SCAN": 7.1, "PBEsol": 7.8, "RPBE": 8.7, "spread": 1.6}, "perfect crystal": {"r²SCAN": 3.0, "PBEsol": 3.6, "RPBE": 4.8, "spread": 1.8}}}}, "structures": {"of": "Si as an interstitial, or on a site beside an interstitial Al atom, at the boundary, relaxed in r²SCAN", "cell_A": [[11.2986, 0.0, 0.0], [5.6493, 11.984, 0.0], [0.0, 0.0, 29.0251]], "boundary_at_z_A": 14.51, "symbols": "Al Al Al Al Al Al Al Al Al Al Al Al Al Al Al Al Al Al Al Al Al Al Al Al Al Al Al Al Al Al Al Al Al Al Al Al Al Al Al Al Al Al Al Al Al Al Al Al Al Al Al Al Al Al Al Al Al Al Al Al Al Al Al Al Al Al Al Al Al Al Al Al Al Al Al Al Al Al Al Al Al Al Al Al Al Al Al Al Al Al Al Al Al Al Al Al Al Al Al Al Al Al Al Al Al Al Al Al Al Al Al Al Al Al Al Al Al Al Al Al Al Al Al Al Al Al Al Al Al Al Al Al Al Al Al Al Al Al Al Al Al Al Al Al Al Al Al Al Al Al Al Al Al Al Al Al Al Al Al Al Al Al Al Al Al Al Al Al Al Al Al Al Al Al Al Al Al Al Al Al Al Al Al Al Al Al Al Al Al Al Al Al Al Al Al Al Al Al Al Al Al Al Al Al Al Al Al Al Al Al Al Al Al Al Al Al Al Al Al Al Al Al Al Al Al Al Al Al Al Al Al Al Al Al Al Al Al Al Al Al Si", "lowest_form_A": [[0.0, 8.82, 0.0], [1.41, 11.52, 0.0], [1.41, 4.05, 0.0], [1.41, 6.67, 1.31], [0.0, 1.89, 1.38], [0.0, 1.89, 27.64], [1.41, 6.67, 27.72], [2.82, 8.82, 0.0], [4.24, 11.52, 0.0], [4.24, 4.05, 0.0], [4.24, 6.67, 1.31], [2.82, 1.89, 1.38], [2.82, 1.89, 27.64], [4.24, 6.67, 27.72], [5.65, 8.82, 0.0], [7.06, 11.52, 0.0], [7.06, 4.05, 0.0], [7.06, 6.67, 1.31], [5.65, 1.89, 1.38], [5.65, 1.89, 27.64], [7.06, 6.67, 27.72], [8.47, 8.82, 0.0], [9.89, 11.52, 0.0], [9.89, 4.05, 0.0], [9.89, 6.67, 1.31], [8.47, 1.89, 1.38], [8.47, 1.89, 27.64], [9.89, 6.67, 27.72], [1.41, 9.4, 2.2], [0.0, 4.59, 2.45], [1.41, 0.02, 2.9], [0.0, 7.35, 3.57], [1.41, 2.65, 3.84], [0.01, 10.03, 4.47], [1.42, 5.32, 4.84], [0.01, 0.68, 5.3], [1.42, 8.02, 5.89], [0.01, 3.34, 6.23], [1.42, 10.68, 6.8], [0.01, 6.02, 7.24], [1.43, 1.35, 7.64], [0.02, 8.7, 8.24], [1.43, 4.02, 8.58], [0.02, 11.34, 9.16], [1.43, 6.73, 9.63], [0.02, 2.02, 9.95], [1.44, 9.38, 10.64], [0.03, 4.7, 10.9], [1.44, 12.0, 11.56], [0.03, 7.43, 12.04], [1.46, 2.71, 12.22], [0.03, 10.12, 13.11], [1.44, 5.36, 13.2], [0.03, 3.28, 14.51], [1.82, 0.38, 15.02], [1.44, 7.96, 14.52], [1.44, 5.33, 15.84], [0.03, 10.1, 15.89], [1.43, 2.59, 16.75], [0.03, 7.41, 16.98], [1.45, 11.96, 17.4], [0.03, 4.65, 18.11], [1.43, 9.34, 18.4], [0.02, 1.97, 19.05], [1.43, 6.67, 19.4], [0.02, 11.31, 19.83], [1.43, 3.98, 20.44], [0.02, 8.66, 20.78], [1.43, 1.32, 21.38], [0.01, 5.98, 21.79], [1.42, 10.66, 22.21], [0.01, 3.3, 22.79], [1.42, 7.99, 23.13], [0.01, 0.66, 23.73], [1.42, 5.3, 24.18], [0.0, 10.02, 24.55], [1.41, 2.63, 25.18], [0.0, 7.34, 25.45], [1.41, 0.01, 26.13], [-0.0, 4.58, 26.58], [1.41, 9.39, 26.82], [4.24, 9.4, 2.2], [2.82, 4.59, 2.44], [4.24, 0.02, 2.9], [2.82, 7.36, 3.57], [4.24, 2.65, 3.84], [2.83, 10.03, 4.47], [4.24, 5.32, 4.84], [2.84, 0.68, 5.3], [4.24, 8.02, 5.89], [2.84, 3.33, 6.23], [4.25, 10.69, 6.8], [2.84, 6.02, 7.24], [4.26, 1.34, 7.65], [2.84, 8.69, 8.24], [4.26, 4.01, 8.58], [2.82, 11.34, 9.13], [4.26, 6.71, 9.62], [2.85, 2.0, 9.98], [4.27, 9.37, 10.63], [2.86, 4.71, 10.9], [4.2, 11.98, 11.47], [2.86, 7.45, 12.05], [4.26, 2.63, 12.27], [2.85, 10.14, 13.16], [4.26, 5.34, 13.19], [2.85, 3.18, 14.51], [4.35, 0.54, 14.39], [4.27, 7.92, 14.52], [4.26, 5.3, 15.82], [2.84, 9.97, 15.98], [4.27, 2.59, 16.72], [2.86, 7.36, 17.01], [4.28, 11.94, 17.59], [2.85, 4.63, 18.1], [4.27, 9.32, 18.42], [2.86, 1.96, 19.03], [4.26, 6.66, 19.4], [2.83, 11.3, 19.87], [4.26, 3.97, 20.43], [2.84, 8.66, 20.78], [4.26, 1.31, 21.36], [2.84, 5.98, 21.79], [4.24, 10.65, 22.23], [2.84, 3.31, 22.79], [4.24, 7.99, 23.14], [2.84, 0.66, 23.73], [4.24, 5.3, 24.18], [2.82, 10.02, 24.55], [4.24, 2.63, 25.18], [2.82, 7.34, 25.46], [4.24, 0.01, 26.13], [2.82, 4.58, 26.58], [4.24, 9.4, 26.82], [7.06, 9.4, 2.2], [5.65, 4.59, 2.44], [7.06, 0.02, 2.9], [5.65, 7.35, 3.57], [7.06, 2.65, 3.84], [5.65, 10.03, 4.47], [7.07, 5.32, 4.84], [5.66, 0.68, 5.3], [7.07, 8.02, 5.89], [5.66, 3.33, 6.23], [7.07, 10.68, 6.8], [5.66, 6.02, 7.24], [7.07, 1.35, 7.65], [5.66, 8.71, 8.24], [7.08, 4.01, 8.58], [5.67, 11.35, 9.16], [7.08, 6.72, 9.62], [5.67, 1.99, 10.0], [7.09, 9.37, 10.63], [5.68, 4.68, 10.91], [7.14, 11.98, 11.47], [5.68, 7.41, 12.04], [7.1, 2.63, 12.27], [5.68, 10.05, 13.11], [7.1, 5.34, 13.2], [5.68, 3.18, 14.5], [6.98, 0.55, 14.39], [7.09, 7.92, 14.52], [7.09, 5.31, 15.82], [5.68, 10.06, 15.96], [7.09, 2.58, 16.72], [5.68, 7.38, 16.99], [7.07, 11.94, 17.6], [5.68, 4.63, 18.1], [7.09, 9.32, 18.42], [5.67, 1.95, 19.01], [7.08, 6.66, 19.4], [5.67, 11.29, 19.92], [7.08, 3.98, 20.43], [5.67, 8.65, 20.8], [7.07, 1.32, 21.36], [5.66, 5.98, 21.79], [7.08, 10.65, 22.23], [5.66, 3.3, 22.8], [7.07, 7.99, 23.14], [5.66, 0.66, 23.72], [7.07, 5.3, 24.18], [5.65, 10.01, 24.55], [7.06, 2.63, 25.18], [5.65, 7.34, 25.46], [7.06, 0.01, 26.13], [5.65, 4.58, 26.58], [7.06, 9.39, 26.82], [9.89, 9.4, 2.2], [8.48, 4.59, 2.44], [9.89, 0.02, 2.9], [8.48, 7.35, 3.57], [9.89, 2.64, 3.84], [8.48, 10.03, 4.48], [9.89, 5.32, 4.84], [8.48, 0.68, 5.29], [9.9, 8.02, 5.89], [8.48, 3.33, 6.23], [9.9, 10.68, 6.8], [8.48, 6.02, 7.24], [9.9, 1.35, 7.65], [8.49, 8.69, 8.24], [9.9, 4.02, 8.58], [8.51, 11.33, 9.13], [9.91, 6.73, 9.63], [8.49, 2.0, 9.98], [9.91, 9.39, 10.64], [8.49, 4.71, 10.9], [9.91, 12.0, 11.57], [8.5, 7.44, 12.05], [9.89, 2.71, 12.22], [8.5, 10.13, 13.15], [9.91, 5.36, 13.19], [8.51, 3.18, 14.5], [9.52, 0.37, 15.01], [9.92, 7.96, 14.51], [9.91, 5.34, 15.83], [8.51, 9.97, 15.98], [9.93, 2.59, 16.75], [8.5, 7.36, 17.01], [9.9, 11.96, 17.41], [8.5, 4.63, 18.1], [9.91, 9.34, 18.4], [8.49, 1.96, 19.03], [9.91, 6.67, 19.4], [8.51, 11.3, 19.88], [9.9, 3.98, 20.44], [8.49, 8.66, 20.78], [9.9, 1.32, 21.38], [8.49, 5.98, 21.79], [9.91, 10.66, 22.21], [8.48, 3.31, 22.79], [9.89, 7.99, 23.13], [8.48, 0.66, 23.73], [9.89, 5.3, 24.18], [8.48, 10.01, 24.55], [9.89, 2.63, 25.18], [8.48, 7.34, 25.46], [9.88, 0.01, 26.13], [8.48, 4.58, 26.58], [9.88, 9.39, 26.82], [0.02, 0.84, 13.37]], "top_of_the_easiest_route_A": [[0.0, 8.82, 0.0], [1.41, 11.52, 0.0], [1.41, 4.05, 0.0], [1.41, 6.67, 1.31], [0.0, 1.89, 1.38], [0.0, 1.89, 27.64], [1.41, 6.67, 27.72], [2.82, 8.82, 0.0], [4.24, 11.52, 0.0], [4.24, 4.05, 0.0], [4.24, 6.67, 1.31], [2.82, 1.89, 1.38], [2.82, 1.89, 27.64], [4.24, 6.67, 27.72], [5.65, 8.82, 0.0], [7.06, 11.52, 0.0], [7.06, 4.05, 0.0], [7.06, 6.67, 1.31], [5.65, 1.89, 1.38], [5.65, 1.89, 27.64], [7.06, 6.67, 27.72], [8.47, 8.82, 0.0], [9.89, 11.52, 0.0], [9.89, 4.05, 0.0], [9.89, 6.67, 1.31], [8.47, 1.89, 1.38], [8.47, 1.89, 27.64], [9.89, 6.67, 27.72], [1.42, 9.4, 2.2], [0.0, 4.58, 2.44], [1.42, 0.02, 2.9], [0.0, 7.34, 3.56], [1.41, 2.64, 3.84], [-0.0, 10.03, 4.48], [1.41, 5.3, 4.84], [-0.01, 0.68, 5.3], [1.41, 8.0, 5.88], [-0.01, 3.31, 6.23], [1.4, 10.67, 6.82], [-0.01, 5.99, 7.23], [1.4, 1.33, 7.67], [-0.01, 8.67, 8.22], [1.4, 3.98, 8.59], [-0.01, 11.33, 9.18], [1.4, 6.67, 9.6], [-0.03, 1.96, 10.01], [1.39, 9.35, 10.58], [-0.02, 4.63, 10.91], [1.39, 11.96, 11.68], [-0.01, 7.34, 11.96], [1.38, 2.59, 12.3], [-0.19, 9.85, 12.92], [1.39, 5.3, 13.19], [-0.02, 3.19, 14.51], [1.38, 0.5, 14.51], [1.38, 7.84, 14.51], [1.39, 5.31, 15.83], [-0.17, 9.88, 16.1], [1.38, 2.61, 16.74], [-0.01, 7.35, 17.05], [1.39, 11.98, 17.36], [-0.03, 4.64, 18.12], [1.39, 9.36, 18.43], [-0.02, 1.97, 19.02], [1.39, 6.68, 19.43], [-0.01, 11.34, 19.85], [1.39, 3.99, 20.44], [-0.01, 8.68, 20.81], [1.4, 1.34, 21.36], [-0.01, 5.99, 21.8], [1.4, 10.68, 22.21], [-0.01, 3.32, 22.79], [1.41, 8.0, 23.15], [-0.01, 0.67, 23.72], [1.41, 5.31, 24.19], [-0.0, 10.03, 24.54], [1.42, 2.64, 25.18], [0.0, 7.35, 25.46], [1.41, 0.02, 26.12], [0.0, 4.58, 26.58], [1.41, 9.4, 26.82], [4.24, 9.4, 2.2], [2.83, 4.58, 2.44], [4.24, 0.02, 2.9], [2.82, 7.34, 3.56], [4.24, 2.64, 3.84], [2.82, 10.03, 4.48], [4.23, 5.31, 4.84], [2.82, 0.67, 5.3], [4.23, 8.0, 5.88], [2.82, 3.31, 6.23], [4.23, 10.67, 6.82], [2.82, 5.99, 7.22], [4.23, 1.33, 7.67], [2.81, 8.67, 8.22], [4.22, 3.98, 8.59], [2.8, 11.33, 9.18], [4.22, 6.68, 9.6], [2.81, 1.97, 10.01], [4.25, 9.34, 10.54], [2.8, 4.63, 10.91], [4.21, 11.97, 11.6], [2.79, 7.34, 11.96], [4.21, 2.61, 12.3], [2.98, 9.85, 12.9], [4.19, 5.37, 13.18], [2.79, 3.19, 14.51], [4.16, 0.6, 14.52], [4.24, 7.91, 14.51], [4.19, 5.37, 15.84], [2.95, 9.88, 16.1], [4.22, 2.62, 16.73], [2.78, 7.35, 17.06], [4.2, 11.98, 17.43], [2.8, 4.64, 18.12], [4.24, 9.34, 18.48], [2.81, 1.97, 19.01], [4.22, 6.68, 19.42], [2.8, 11.34, 19.84], [4.22, 3.99, 20.44], [2.81, 8.68, 20.8], [4.23, 1.33, 21.36], [2.82, 6.0, 21.8], [4.23, 10.68, 22.21], [2.82, 3.32, 22.79], [4.23, 8.01, 23.14], [2.82, 0.68, 23.72], [4.23, 5.31, 24.18], [2.82, 10.03, 24.55], [4.24, 2.64, 25.18], [2.83, 7.35, 25.46], [4.24, 0.02, 26.12], [2.83, 4.58, 26.58], [4.24, 9.4, 26.82], [7.07, 9.4, 2.2], [5.65, 4.58, 2.44], [7.06, 0.02, 2.9], [5.65, 7.34, 3.56], [7.06, 2.63, 3.84], [5.65, 10.03, 4.48], [7.06, 5.3, 4.84], [5.65, 0.67, 5.3], [7.06, 8.0, 5.88], [5.64, 3.32, 6.23], [7.05, 10.68, 6.81], [5.64, 5.99, 7.23], [7.05, 1.33, 7.66], [5.65, 8.68, 8.22], [7.04, 3.99, 8.6], [5.64, 11.33, 9.17], [7.05, 6.7, 9.62], [5.64, 1.97, 10.02], [7.04, 9.37, 10.63], [5.62, 4.68, 10.91], [7.04, 11.98, 11.59], [5.62, 7.44, 12.02], [7.04, 2.69, 12.27], [5.65, 10.12, 13.13], [7.04, 5.4, 13.18], [5.57, 3.42, 14.51], [7.01, 1.24, 14.55], [7.04, 7.98, 14.51], [7.04, 5.41, 15.84], [5.65, 10.13, 15.9], [7.04, 2.72, 16.77], [5.62, 7.45, 17.0], [7.04, 11.99, 17.43], [5.62, 4.69, 18.11], [7.04, 9.38, 18.4], [5.64, 1.98, 19.01], [7.04, 6.7, 19.4], [5.64, 11.34, 19.85], [7.04, 3.99, 20.43], [5.64, 8.68, 20.81], [7.05, 1.34, 21.36], [5.64, 6.0, 21.79], [7.05, 10.68, 22.21], [5.64, 3.32, 22.79], [7.06, 8.01, 23.15], [5.64, 0.67, 23.72], [7.06, 5.31, 24.19], [5.64, 10.03, 24.55], [7.06, 2.64, 25.18], [5.65, 7.35, 25.46], [7.06, 0.02, 26.12], [5.65, 4.58, 26.58], [7.06, 9.4, 26.82], [9.89, 9.4, 2.2], [8.48, 4.58, 2.44], [9.89, 0.02, 2.9], [8.48, 7.34, 3.56], [9.89, 2.64, 3.84], [8.47, 10.03, 4.48], [9.88, 5.31, 4.84], [8.47, 0.67, 5.3], [9.88, 8.0, 5.88], [8.46, 3.32, 6.23], [9.88, 10.67, 6.82], [8.46, 5.99, 7.23], [9.87, 1.33, 7.67], [8.45, 8.68, 8.22], [9.87, 3.98, 8.59], [8.46, 11.33, 9.17], [9.87, 6.68, 9.6], [8.45, 1.97, 10.02], [9.84, 9.33, 10.54], [8.46, 4.68, 10.91], [9.87, 11.97, 11.6], [8.46, 7.44, 12.03], [9.86, 2.61, 12.3], [8.43, 10.12, 13.13], [9.88, 5.36, 13.19], [8.5, 3.41, 14.51], [9.88, 0.6, 14.52], [9.84, 7.91, 14.52], [9.88, 5.37, 15.84], [8.43, 10.13, 15.89], [9.86, 2.62, 16.73], [8.46, 7.44, 16.99], [9.88, 11.98, 17.42], [8.46, 4.69, 18.11], [9.84, 9.34, 18.48], [8.45, 1.98, 19.01], [9.87, 6.68, 19.43], [8.46, 11.34, 19.85], [9.87, 3.99, 20.44], [8.45, 8.68, 20.81], [9.87, 1.33, 21.36], [8.46, 6.0, 21.79], [9.88, 10.68, 22.21], [8.46, 3.32, 22.79], [9.88, 8.01, 23.14], [8.47, 0.68, 23.72], [9.88, 5.31, 24.18], [8.47, 10.03, 24.55], [9.89, 2.64, 25.18], [8.48, 7.35, 25.46], [9.89, 0.02, 26.12], [8.48, 4.58, 26.58], [9.89, 9.4, 26.82], [1.4, 10.87, 14.48]]}, "notes_on_the_results": {"doubts": ["For Si as an interstitial, or on a site beside an interstitial Al atom, at the boundary: in this narrow cell it can travel through its periodic image, by a closed row of displaced atoms or by leaving a part of itself behind, which is no lone defect's route. Such forms, and the hops whose proposed paths do so, were set aside. ", "For Si as an interstitial, or on a site beside an interstitial Al atom, at the boundary: its highest hop along [1-10] moves 4 atoms at once, by 8.6 Å in all, in a cell only 11.3 Å wide, so its barrier may depend on that width.", "For Si as an interstitial, or on a site beside an interstitial Al atom, at the boundary: its highest hop along [22-1] moves 5 atoms at once, by 11.2 Å in all, in a cell only 11.3 Å wide, so its barrier may depend on that width."]}, "run_times": ["search for forms and paths on the learned potential PET-MAD, 31 runs (107 to 241 atoms): 2 to 8,213 s each on 8 vCPUs (AMD EPYC, Intel Xeon).", "search for forms and paths on the learned potential PET-MAD, 3 runs (239 to 241 atoms): 3,672 to 7,270 s each on 16 vCPUs (Intel Xeon).", "force constants on the learned potential PET-MAD, from which DFT's optimiser starts, 27 runs (239 to 241 atoms): 81 to 616 s each on 8 vCPUs (AMD EPYC, Intel Xeon).", "r²SCAN relaxations of forms, paths and saddles in the DFT code, 36 runs (239 to 241 atoms): 8 to 150 s each on one H100.", "r²SCAN single point, with a search for lower electronic states, in the DFT code, 28 runs (239 to 241 atoms): 20 to 36 s each on one H100.", "PBEsol stresses of the perfect crystal, for its lattice, in the DFT code (1 atoms): 4 s on 16 vCPUs (AMD EPYC).", "PBEsol single point, with a search for lower electronic states, in the DFT code, 12 runs (239 to 241 atoms): 17 to 30 s each on one H100.", "RPBE stresses of the perfect crystal, for its lattice, in the DFT code (1 atoms): 4 s on 16 vCPUs (AMD EPYC).", "RPBE single point, with a search for lower electronic states, in the DFT code, 12 runs (239 to 241 atoms): 17 to 26 s each on one H100.", "r²SCAN relaxations of forms, paths and saddles in the DFT code, 4 runs (107 to 108 atoms): 48 to 170 s each on 8 vCPUs (AMD EPYC).", "r²SCAN single point, with a search for lower electronic states, in the DFT code, 7 runs (107 to 108 atoms): 76 to 95 s each on 8 vCPUs (AMD EPYC).", "PBEsol single point, with a search for lower electronic states, in the DFT code, 5 runs (107 to 108 atoms): 37 to 47 s each on 8 vCPUs (AMD EPYC).", "RPBE single point, with a search for lower electronic states, in the DFT code, 5 runs (107 to 108 atoms): 39 to 50 s each on 8 vCPUs (AMD EPYC)."]}